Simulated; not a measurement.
{"title": "Cl* + H* → HCl(g), at neighbouring atoms of two dimers in one row (Si–Cl and Si–H) on otherwise H-covered Si(001)-2×1, strained by +3.0% in its plane", "sort": "recombinative desorption", "process": "epitaxy on Si from the vapour, or its doping, pretreatment or contamination", "equation": "Cl* + H* → HCl(g)", "surface": "H-covered Si(001)-2×1, strained by +3.0% in its plane: rows of dimers, eight to a cell. Each dangling bond bears H, except at the reacting site. The site is neighbouring atoms of two dimers in one row (Si and Si), of which the first bears Cl and the second H. In the equation, * marks a group on the surface.", "series": [{"series": "recombinative desorption, as the strain changes (reaction: Cl* + H* → HCl(g); crystal: Si; face: (001)-2×1; cover of the other sites: H; at neighbouring atoms of two dimers in one row (Si–Cl and Si–H))", "what_changes": "the strain", "here": "strained by +3.0% in its plane"}, {"series": "recombinative desorption, as the reaction changes (crystal: Si; face: (001)-2×1; cover of the other sites: H; site: neighbouring atoms of two dimers in one row; strain: strained by +3.0% in its plane)", "what_changes": "the reaction", "here": "Cl* + H* → HCl(g), at neighbouring atoms of two dimers in one row (Si–Cl and Si–H)"}, {"series": "recombinative desorption, as the site changes (reaction: Cl* + H* → HCl(g); crystal: Si; face: (001)-2×1; cover of the other sites: H; strain: strained by +3.0% in its plane)", "what_changes": "the site", "here": "at neighbouring atoms of two dimers in one row (Si–Cl and Si–H)"}, {"series": "recombinative desorption, as the cover of the other sites changes (reaction: Cl* + H* → HCl(g); crystal: Si; face: (001)-2×1; strain: strained by +3.0% in its plane; at neighbouring atoms of two dimers in one row (Si–Cl and Si–H))", "what_changes": "the cover of the other sites", "here": "H"}], "method": {"slab": "The slab has 7 atomic layers, and was built, before its strain, at the bulk's r²SCAN+rVV10 lattice constants. Its lowest two layers are held, as is the underside's ending of H. The top's reconstruction and cover were chosen, and weren't tested against others. For this record DFT relaxed all but the 64 held atoms of the slab's 160 (Si₁₁₂H₄₇Cl), in a periodic cell of 15.84 by 15.84 Å at 90° (2.51 nm²) that is 25 Å high.", "dft": "Plane-wave PAW DFT in our DFT code, with a cutoff of 510 eV (around which the plane waves fade out), the single k-point (0.25, 0.25), Gaussian smearing of 0.02 eV and a dipole correction. Each gas is one molecule in a box, at the same cutoff. Structures were converged on r²SCAN+rVV10's own forces, to 0.03 eV/Å unless a doubt says otherwise, by our optimiser, in which a learned potential only chooses the next point. Each energy is then a single point with a search for lower electronic states, magnetic ones included. The values in HSE06-D3(BJ), rev-vdW-DF2 and RPBE are such single points on r²SCAN+rVV10's structures, and not those methods' own minima or saddles. RPBE has no dispersion term, so can put a state that dispersion binds, as it does a large adsorbed molecule, far too high.", "search": "Paths were searched with the potential PET-MAD (PET-MAD-S 1.6, learned from r²SCAN without spin), with D3(BJ) added. From 1 choice of reacting atoms it relaxed 95 poses with the bonds half made, tried to climb from 2 of them to saddles, and drove the bonds from 10 other starts, and found 10 paths, repeats included. 2 of the lowest paths were then tried in DFT. The record gives one that runs downhill from the gas if there is one, and otherwise the lowest, preferring those without side reactions. Each saddle has a negative curvature in DFT, and was followed down on both sides. A lower path, or another reaction altogether, may exist.", "zero_point_terms": "They are harmonic, from the vibrations of 11 atoms at and around the reacting bonds, with all the others held. Each is for r²SCAN+rVV10's own states, and needn't suit a method whose value is between others."}, "known_errors": ["This sort of step missed our check against measurements. Against 6 measured barriers to the desorption of H₂ from Si, Ge and diamond, and of HCl and HBr from Ge, with zero-point terms added and the lowest of our mechanisms for each, r²SCAN+rVV10 was off by 0.33 eV on average (15% of their mean size), and too high in 4. On the same structures the error was 0.34 eV (15%) in HSE06-D3(BJ), 0.43 eV (19%) in rev-vdW-DF2, 0.49 eV (21%) in RPBE. Of 8 differences over 0.3 eV between those cases, r²SCAN+rVV10 had the right sign in 8, and was off by 0.63 eV (39%) on average. Most of the references rest on desorption peaks with an assumed prefactor, and are uncertain by about 15%. The largest misses, on diamond, are each for one mechanism. ", "In 94 random steps of this kind, a second search with two to four times the tries found a path more than 0.1 eV lower, or one with no barrier, in 6, where barriers averaged 1.0 eV. Six slower ones hadn't ended, and neither search can find a mechanism that wasn't among its routes.", "On our structures, mostly of non-metals, VASP's single points repeated 133 of r²SCAN+rVV10's barriers to 0.008 eV on average (1% of their mean size), and 159 reaction energies to 0.012 eV (1%). A finer k-mesh moved such values by under 0.01 eV on average (under 1%), and by 0.17 eV at most.", "Energies are electronic ones, extrapolated to no smearing, with no zero-point, thermal or entropy terms and no spin–orbit coupling. They hold for this slab and coverage, and the slab's size wasn't varied for this case."], "reacting_bonds": {"site_and_mechanism": "the two groups join and leave", "bonds_to_form": ["Cl160–H159"], "bonds_to_break": ["Si15–H159"], "bonds_free_to_break_or_stay": ["Si11–Cl160"]}, "outcome": "One saddle was found on the path. The path's largest rise is from the surface before the step to the products apart.", "values": [{"quantity": "barrier", "definition": "The energy of the saddle less that of the surface before the step.", "eV": {"r²SCAN+rVV10": 2.97, "HSE06-D3(BJ)": 2.95, "rev-vdW-DF2": 2.73, "RPBE": 2.7}, "agreement": "The slab's 3 methods with dispersion span 0.24 eV, or 8% of r²SCAN+rVV10's value.", "zero_point_term_to_add_eV": {"r²SCAN+rVV10": -0.08}}, {"quantity": "reverse barrier", "definition": "The energy of the saddle less that of the path's end.", "eV": {"r²SCAN+rVV10": 0.07, "HSE06-D3(BJ)": 0.11, "rev-vdW-DF2": -0.12, "RPBE": -0.12}, "agreement": "The slab's 3 methods with dispersion disagree on the sign, and span 0.23 eV. RPBE, without dispersion, has the opposite sign to r²SCAN+rVV10.", "zero_point_term_to_add_eV": {"r²SCAN+rVV10": -0.04}}, {"quantity": "largest rise", "definition": "Each method's own largest rise from one state to a later one, between the reactants and the products, among the states that it calculated. In r²SCAN+rVV10 it's from the surface before the step to the products apart.", "eV": {"r²SCAN+rVV10": 3.11, "HSE06-D3(BJ)": 3.1, "rev-vdW-DF2": 3.05, "RPBE": 2.82}, "agreement": "The slab's 3 methods with dispersion span 0.06 eV, or 2% of r²SCAN+rVV10's value.", "zero_point_term_to_add_eV": {"r²SCAN+rVV10": -0.08}}, {"quantity": "reaction energy", "definition": "The energy of the products apart less that of the surface before the step. It's negative where the step releases energy. The surface after is the lowest of 3 relaxed forms.", "eV": {"r²SCAN+rVV10": 3.11, "HSE06-D3(BJ)": 3.1, "rev-vdW-DF2": 3.05, "RPBE": 2.72}, "agreement": "The slab's 3 methods with dispersion agree on the sign, and span 0.06 eV, or 2% of r²SCAN+rVV10's value. RPBE, without dispersion, has the same sign as r²SCAN+rVV10.", "zero_point_term_to_add_eV": {"r²SCAN+rVV10": -0.08}}, {"quantity": "reaction energy before anything leaves", "definition": "The energy of the path's end less that of the surface before the step.", "eV": {"r²SCAN+rVV10": 2.9, "HSE06-D3(BJ)": 2.83, "rev-vdW-DF2": 2.84, "RPBE": 2.82}, "agreement": "The slab's 3 methods with dispersion agree on the sign, and span 0.07 eV, or 2% of r²SCAN+rVV10's value. RPBE, without dispersion, has the same sign as r²SCAN+rVV10.", "zero_point_term_to_add_eV": {"r²SCAN+rVV10": -0.05}}, {"quantity": "desorption energy of what leaves", "definition": "The energy of the products apart less that of the path's end. It includes the surface's relaxation afterwards, and no barrier to it was searched for.", "eV": {"r²SCAN+rVV10": 0.21, "HSE06-D3(BJ)": 0.26, "rev-vdW-DF2": 0.21, "RPBE": -0.11}, "agreement": "The slab's 3 methods with dispersion agree on the sign, and span 0.05 eV, or 24% of r²SCAN+rVV10's value. RPBE, without dispersion, has the opposite sign to r²SCAN+rVV10.", "zero_point_term_to_add_eV": {"r²SCAN+rVV10": -0.03}}], "rate_constants": {"about": "log₁₀ of rates in s⁻¹ over one saddle at one site, by harmonic transition-state theory. Each takes its method's energies, and r²SCAN+rVV10's quantum vibrations of the atoms that the zero-point terms cover, with those under 50 cm⁻¹ raised to that. The spread is that of the methods with dispersion. It isn't the whole error, since tunnelling, other paths, anharmonic motion and the other atoms' entropy are left out. None is given where a barrier is too low for the theory, or from a molecule that the method binds by under 3kT. They haven't been checked against measurements, and aren't rates of growth or etching.", "tables": [{"of": "From the surface before the step over the saddle. The products lie above this saddle, so the whole step can be far slower.", "rates": [{"celsius": 400, "log10_per_second": {"r²SCAN+rVV10": -8.0, "HSE06-D3(BJ)": -7.8, "rev-vdW-DF2": -6.2, "RPBE": -5.9}, "spread_in_decades": 1.8}, {"celsius": 600, "log10_per_second": {"r²SCAN+rVV10": -2.9, "HSE06-D3(BJ)": -2.8, "rev-vdW-DF2": -1.5, "RPBE": -1.4}, "spread_in_decades": 1.4}, {"celsius": 800, "log10_per_second": {"r²SCAN+rVV10": 0.2, "HSE06-D3(BJ)": 0.3, "rev-vdW-DF2": 1.4, "RPBE": 1.5}, "spread_in_decades": 1.2}, {"celsius": 1000, "log10_per_second": {"r²SCAN+rVV10": 2.4, "HSE06-D3(BJ)": 2.5, "rev-vdW-DF2": 3.4, "RPBE": 3.5}, "spread_in_decades": 1.0}]}, {"of": "Backwards from the path's end over the saddle. The molecule can desorb instead, so this doesn't rank gases by how readily they react.", "rates": [{"celsius": 400, "log10_per_second": {"r²SCAN+rVV10": 11.7, "HSE06-D3(BJ)": 11.4, "rev-vdW-DF2": null, "RPBE": null}}, {"celsius": 600, "log10_per_second": {"r²SCAN+rVV10": null, "HSE06-D3(BJ)": 11.5, "rev-vdW-DF2": null, "RPBE": null}}]}]}, "notes": ["Where two minima follow each other on the path, the saddle between them wasn't located. They can differ in conformation or in bonding."], "states": {"about": "All of these are r²SCAN+rVV10's, unless a key names another method. An atom's number is its place in the cell, and a bonded neighbour is any atom within about 1.3 times the sum of the covalent radii, which at a saddle can be a mere contact. Energies count from the surface before the step, with any arriving gas far away. An imaginary wavenumber is from DFT's curvature along a direction that the optimiser's model gave, so its size is a lower limit. Stiff vibrations are the harmonic ones above 1300 cm⁻¹, of the atoms around the reacting bonds alone. Bader's charges are left out where their basins were doubtful, and on a slab with covalent bonds between like atoms, where their signs can mislead. Löwdin's are on another scale, and are too positive by the electrons that their orbitals miss, as their mean shows. Atoms' moments are Hirshfeld's. A slab's gap and edges are those of the whole thin slab at its k-points, surface states and underside included, so they aren't the material's own. Those points omit Γ, so they can overstate even the slab's gap, and serve only to compare states. Where a molecule has no bound empty level, its LUMO is a state of its box. The dipole is the whole cell's, and is positive where its positive end is on top.", "in_order": [{"state": "the surface before the step", "is": "a minimum", "energy_eV": 0.0, "lengths_Å": {"Cl160–H159": 3.99, "Si15–H159": 1.49, "Si11–Cl160": 2.09}, "stiff_vibrations_per_cm": [2154, 2159, 2162], "bonded_neighbours_Å": {"Si11": "Cl160 2.09, Si23 2.39, Si27 2.39, Si12 2.43", "Si15": "H159 1.49, Si27 2.39, Si31 2.39, Si16 2.42", "H159": "Si15 1.49", "Cl160": "Si11 2.09"}, "loewdin_charges_e": {"Si11": 0.37, "Si15": 0.15, "H159": -0.04, "Cl160": -0.25, "mean of all atoms": 0.04}, "gap_eV": {"r²SCAN+rVV10": 1.63, "HSE06-D3(BJ)": 2.08}, "band_edges_from_the_vacuum_eV": {"r²SCAN+rVV10": {"highest_filled": -5.52, "lowest_empty": -3.89}, "HSE06-D3(BJ)": {"highest_filled": -5.78, "lowest_empty": -3.69}}, "dipole_e_Å": 0.0}, {"state": "the path's start", "is": "a minimum", "energy_eV": 0.0, "lengths_Å": {"Cl160–H159": 3.99, "Si15–H159": 1.49, "Si11–Cl160": 2.09}}, {"state": "the saddle", "is": "a saddle", "energy_eV": 2.97, "lengths_Å": {"Cl160–H159": 1.36, "Si15–H159": 2.19, "Si11–Cl160": 3.35}, "angles_deg": {"Si15–H159–Cl160": 163, "Si11–Cl160–H159": 79}, "imaginary_wavenumber_per_cm": 127, "stiff_vibrations_per_cm": [1761, 2153, 2167], "bonded_neighbours_Å": {"Si11": "Si27 2.33, Si23 2.36, Si12 2.40", "Si15": "Si27 2.38, Si31 2.39, Si16 2.43", "H159": "Cl160 1.36", "Cl160": "H159 1.36"}, "loewdin_charges_e": {"Si11": 0.15, "Si15": -0.1, "H159": 0.2, "Cl160": -0.23, "mean of all atoms": 0.04}, "moments_muB": {"cell": 0.0, "Si11": -0.3, "Si15": 0.23}, "gap_eV": {"r²SCAN+rVV10": 0.47, "HSE06-D3(BJ)": 0.68}, "dipole_e_Å": -0.13}, {"state": "intermediate 1", "is": "a minimum", "energy_eV": 2.89, "lengths_Å": {"Cl160–H159": 1.32, "Si15–H159": 2.33, "Si11–Cl160": 3.84}}, {"state": "the path's end", "is": "a minimum", "energy_eV": 2.9, "lengths_Å": {"Cl160–H159": 1.29, "Si15–H159": 4.99, "Si11–Cl160": 3.88}, "stiff_vibrations_per_cm": [2153, 2155, 2786], "bonded_neighbours_Å": {"Si11": "Si27 2.37, Si23 2.37, Si12 2.41", "Si15": "Si27 2.37, Si31 2.37, Si16 2.41", "H159": "Cl160 1.29", "Cl160": "H159 1.29"}, "loewdin_charges_e": {"Si11": 0.03, "Si15": 0.02, "H159": 0.26, "Cl160": -0.18, "mean of all atoms": 0.04}, "moments_muB": {"cell": 0.0, "Si15": 0.57, "Si11": -0.57}, "gap_eV": {"r²SCAN+rVV10": 1.14, "HSE06-D3(BJ)": 1.47}, "dipole_e_Å": 0.07}, {"state": "the surface after the step", "is": "a minimum", "stiff_vibrations_per_cm": [2153, 2155], "bonded_neighbours_Å": {"Si11": "Si27 2.37, Si23 2.37, Si12 2.41", "Si15": "Si27 2.37, Si31 2.37, Si16 2.41"}, "loewdin_charges_e": {"Si11": 0.02, "Si15": 0.02, "mean of all atoms": 0.04}, "moments_muB": {"cell": 0.0, "Si15": 0.58, "Si11": -0.58}, "gap_eV": {"r²SCAN+rVV10": 1.17, "HSE06-D3(BJ)": 1.5}, "band_edges_from_the_vacuum_eV": {"r²SCAN+rVV10": {"highest_filled": -5.11, "lowest_empty": -3.94}, "HSE06-D3(BJ)": {"highest_filled": -5.28, "lowest_empty": -3.78}}, "dipole_e_Å": 0.13}, {"state": "the leaving gas", "is": "a molecule of HCl", "lengths_Å": {"Cl160–H159": 1.28}, "stiff_vibrations_per_cm": [2970], "bonded_neighbours_Å": {"H159": "Cl160 1.28", "Cl160": "H159 1.28"}, "loewdin_charges_e": {"H159": 0.28, "Cl160": -0.19, "mean of all atoms": 0.05}, "homo_lumo_gap_eV": {"r²SCAN+rVV10": 7.77, "HSE06-D3(BJ)": 8.29}}]}, "structures": {"about": "Positions in Å of the reacting groups and the atoms that hold them, with the vacuum along +z. The slab is periodic in its plane, so two bonded atoms may be printed a cell apart. The minima and saddles are r²SCAN+rVV10's.", "the path's start": "Si11 8.69 7.92 14.74; Si12 11.11 7.92 14.77; Si15 8.69 11.88 14.78; Si16 11.11 11.88 14.78; Si23 8.04 5.93 13.59; Si27 8.04 9.91 13.59; Si31 8.05 13.86 13.60; H159 8.19 11.87 16.18; Cl160 7.97 7.92 16.70", "the saddle": "Si11 8.75 7.97 14.51; Si12 11.14 7.93 14.75; Si15 8.66 11.87 14.85; Si16 11.08 11.88 14.78; Si23 8.02 5.92 13.58; Si27 8.01 9.97 13.58; Si31 8.05 13.83 13.61; H159 8.36 10.59 16.60; Cl160 8.41 9.53 17.45", "the path's end": "Si11 8.71 7.91 14.70; Si12 11.12 7.91 14.76; Si15 8.71 11.88 14.70; Si16 11.12 11.88 14.76; Si23 8.04 5.93 13.59; Si27 8.02 9.90 13.61; Si31 8.04 13.87 13.59; H159 5.10 8.98 16.57; Cl160 6.07 9.78 16.86"}, "run_times": ["relaxations with the learned potential PET-MAD and D3(BJ) (160 atoms): 40 s on 8 vCPUs (AMD EPYC).", "search for the step's paths with the learned potential PET-MAD and D3(BJ) (160 atoms): 2,078 s on 16 vCPUs (AMD EPYC).", "r²SCAN+rVV10 relaxation in our DFT code, with the learned potential PET-MAD choosing the steps, 6 runs (158 to 160 atoms): 83 to 317 s each on 16 vCPUs (AMD EPYC, Intel Xeon).", "r²SCAN+rVV10 single point in our DFT code, with a search for lower electronic states, 11 runs (158 to 160 atoms): 155 to 483 s each on 16 vCPUs (AMD EPYC, Intel Xeon).", "r²SCAN+rVV10 search for saddles and their ends in our DFT code, with the learned potential PET-MAD choosing the steps (160 atoms): 19,035 s on 16 vCPUs (Intel Xeon).", "r²SCAN+rVV10 relaxation of a molecule in our DFT code, with the learned potential PET-MAD choosing the steps (2 atoms): 33 s on 8 vCPUs (Intel Xeon).", "r²SCAN+rVV10 single point of a molecule in our DFT code, with a search for lower electronic states (2 atoms): 12 s on 8 vCPUs (AMD EPYC).", "rev-vdW-DF2 single point of a molecule in our DFT code, with a search for lower electronic states (2 atoms): 10 s on 8 vCPUs (AMD EPYC).", "RPBE single point of a molecule in our DFT code, with a search for lower electronic states (2 atoms): 5 s on 8 vCPUs (AMD EPYC).", "HSE06-D3(BJ) single point of a molecule in our DFT code, with a search for lower electronic states (2 atoms): 10 s on 8 vCPUs (AMD EPYC).", "rev-vdW-DF2 single point in our DFT code, with a search for lower electronic states (160 atoms): 97 s on 16 vCPUs (AMD EPYC).", "RPBE single point in our DFT code, with a search for lower electronic states (160 atoms): 75 s on 16 vCPUs (AMD EPYC).", "HSE06-D3(BJ) single point in our DFT code, with a search for lower electronic states (160 atoms): 19 s on one H200.", "rev-vdW-DF2 single points on 3 structures in our DFT code, with a search for lower electronic states (160 atoms): 540 s on 16 vCPUs (AMD EPYC).", "RPBE single points on 3 structures in our DFT code, with a search for lower electronic states (160 atoms): 823 s on 16 vCPUs (Intel Xeon).", "HSE06-D3(BJ) single points on 3 structures in our DFT code, with a search for lower electronic states (160 atoms): 74 s on one H200.", "r²SCAN+rVV10 force constants by finite differences in our DFT code, 4 runs (158 to 160 atoms): 1,148 to 3,123 s each on 16 vCPUs (AMD EPYC).", "r²SCAN+rVV10 force constants by finite differences in our DFT code (2 atoms): 18 s on 8 vCPUs (AMD EPYC)."]}